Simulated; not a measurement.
{"formula": "SrMg2BiSb", "space_group": "P3m1", "property": "spin–orbit splittings at the band edges", "method": {"name": "r²SCAN with spin–orbit coupling", "program": "dft", "known_error": "In our tests on 11 semiconductors with no atom heavier than tellurium, r²SCAN's split-off energies were typically 5% under the measured ones (in Carrier and Wei, arXiv:cond-mat/0403409), while its gaps are usually too narrow, and its spin splittings have had only one test against measurement (Sakano et al., arXiv:1205.3005)."}, "notes": ["The bands, and so the gap, were made self-consistent with spin–orbit coupling, with no atom moved.", "The remaining notes are on the crystal's structure and ground state.", "Without spin–orbit coupling, the gap in r²SCAN+rVV10 of a compound of Pb, Bi or Po can be far wider than the real one, as it is in PbTe and Bi₂Te₃.", "With spin–orbit coupling a gap in r²SCAN+rVV10 is usually too narrow, so it needn't be nearer the real one than the gap without."], "values": {"r²SCAN_gap_without_the_coupling_eV": 1.25, "r²SCAN_gap_with_the_coupling_eV": 0.77, "valence_top_at": "Γ", "conduction_bottom_at": "M", "valence_spin_splitting_meV": 0, "valence_spin_splitting_coefficient_α_eV_Å": "under 0.05", "conduction_spin_splitting_meV": 0, "conduction_spin_splitting_coefficient_α_eV_Å": 0.29}, "structure": {"cell": {"a": 4.753, "c": 7.875}, "sites": [["Sr", "1a", 0, 0, 0], ["Mg", "1b", "1/3", "2/3", 0.3668], ["Mg", "1c", "2/3", "1/3", 0.6203], ["Bi", "1b", "1/3", "2/3", 0.743], ["Sb", "1c", "2/3", "1/3", 0.2532]], "relaxed_in": "r²SCAN+rVV10", "starting_structure": "a calculated one from the Open Quantum Materials Database"}, "ground_state": {"method": "r²SCAN+rVV10", "program": "dft", "energy_above_hull_meV_per_atom": 2, "magnetic_order": "none"}, "notes_on_the_results": {"notes": ["Without the coupling, the valence edge at Γ has three levels within 35 meV. With it, the second pair of levels there lies 88 meV lower than the first, and the third 1.35 eV lower. The closest fit to one threefold level has a split-off energy of 1.30 eV. That doesn't count as a value, since without the coupling another level lies 1.08 eV lower, and the coupling here may be strong enough to mingle the two.", "Without the coupling, the conduction edge isn't a threefold level that lies clear of the other bands, so it gets no split-off energy.", "Spins at the valence edge: the band's two branches lie within 1 meV of each other. Near Γ they have no splitting that is linear in k, or one with a coefficient under 0.05 eV Å.", "Spins at the conduction edge: the band's two branches lie within 1 meV of each other. Near M they part by 2αk, with a linear coefficient α of 0.29 eV Å along [0 1 0] and next to nothing across it. The spins keep mostly to one axis, roughly along [3 1 1]. Their component along it makes up 99% of their squared length, with each direction of k weighted by its splitting squared. The points that are equivalent to it, or nearly, have other axes, and over them all the share is 42%. Rashba's pattern makes up 43% of the spins' squared length, with the same weights."]}, "run_times": {"this_property": ["r²SCAN single point, 2 runs (5 atoms): 7 s (75 k-points) and 11 s (288 k-points) on 4 vCPUs (AMD EPYC).", "r²SCAN single point with band energies, 2 runs (5 atoms, 75 k-points): 10 s (bands at 25 k-points) and 15 s (bands at 68 k-points) on 4 vCPUs (AMD EPYC).", "r²SCAN+SOC single point with band energies (5 atoms, 75 k-points, with a search for the band edges over many further k-points): 11 s on 16 vCPUs (AMD EPYC).", "Together these used 5.8 vCPU-minutes."]}}